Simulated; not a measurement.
{"formula": "Ba4CaSe5", "space_group": "R-3m", "property": "refractive index and optical absorption", "method": {"name": "r²SCAN+rVV10 by independent particles, moved to HSE06's gap, without excitons, local fields, phonons or spin–orbit coupling", "program": "dft", "known_error": "In our tests on 54 crystals with direct gaps over 1.2 eV, it missed the refractive index measured below the gap by 3% on average, while Abbe numbers were about a quarter too high, and absorption near the edge was often only half the measured."}, "notes": ["The onsets share the error of HSE06's gap. In our tests on 150 semiconductors to which it gave 1 to 4 eV, HSE06 missed the measured gap by 0.3 eV on average, and was up to about 1 eV too narrow in ionic ones.", "Coordinates of k are in the reciprocal axes of the conventional cell.", "The remaining notes are on the crystal's structure and ground state.", "The gap in r²SCAN+rVV10 is typically 20 to 30% too narrow, by our tests."], "caution": "Some of these results are doubtful; see the notes after them.", "values": {"refractive_index_at_long_wavelengths": 2.21, "electronic_permittivity": 4.87, "refractive_index_at_589_nm": 2.34, "refractive_index_at_589_nm_by_polarisation": {"across c": 2.33, "along c": 2.34}, "birefringence_at_long_wavelengths": 0.007, "birefringence_at_589_nm": 0.01, "abbe_number": 11, "onset_of_direct_absorption_at_1_per_μm_eV": 3.11, "onset_above_band_gap_eV": 0.39, "onset_of_direct_absorption_at_10_per_μm_eV": 3.27, "direct_absorption_at_589_nm_per_μm": 0, "efficiency_of_an_ideal_solar_cell_0.5_μm_thick_by_direct_absorption_percent": 2.9}, "structure": {"cell": {"a": 4.571, "c": 56.197}, "sites": [["Ba", "6c", 0, 0, 0.2013], ["Ba", "6c", 0, 0, 0.396], ["Ca", "3a", 0, 0, 0], ["Se", "3b", 0, 0, 0.5], ["Se", "6c", 0, 0, 0.0974], ["Se", "6c", 0, 0, 0.3053]], "relaxed_in": "r²SCAN+rVV10", "starting_structure": "a calculated one from the Alexandria database"}, "ground_state": {"method": "r²SCAN+rVV10", "program": "dft", "energy_above_hull_meV_per_atom": 27, "magnetic_order": "none"}, "notes_on_the_results": {"notes": ["Every transition is moved up by 0.54 eV, which makes the least direct gap 3.11 eV, as in HSE06. The band gap in HSE06 is 2.71 eV, and without phonons nothing is absorbed between the two.", "The transition across r²SCAN+rVV10's least direct gap, at the zone-boundary point k = (0, 0.5, 1), is allowed: its Kane energy 2|p|²/m is 2.73 eV, as a mean over polarisations (2.6 across c and 2.9 along c). That is summed over the 2 transitions within about 0.03 eV of the lowest.", "Up to 10 eV, the mean ε₂, smoothed, has a peak of 7.6 at 6.8 eV.", "Sunlight (AM1.5G) offers 3.9 mA/cm² above the band gap of 2.71 eV, of which a film 500 nm thick on a mirror, with no reflection at its front, absorbs 1.3 by direct transitions. With only the radiative loss of a perfect absorber with that gap, a film's efficiency would be 2.9%. With so indirect a gap a real film also absorbs with a phonon's help, as silicon does, and could be far more efficient.", "Spin–orbit coupling, which is left out, narrows the least direct gap by 0.17 eV, and may move the onsets by as much."]}, "run_times": {"this_property": ["HSE06 single point with band energies (10 atoms, 25 k-points, bands at 3 k-points): 21 s on 16 vCPUs (AMD EPYC).", "r²SCAN+rVV10 single point with independent-particle optics, 2 runs (10 atoms, 64 k-points): 30 s (1 k-point for the optics, 49 empty bands) and 5.9 min (84 empty bands) on 4 vCPUs (AMD EPYC).", "Together these used 31 vCPU-minutes."]}}